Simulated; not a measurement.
{"title": "Ligand exchange on a hydrogen-ended face, on Si(100)-(2×1), with one H on each dimer atom: B(OiPr)₃ binds at Si–H and loses OiPr as iPrOH", "sort": "ligand exchange on a hydrogen-ended face", "process": "Steps of this sort occur in a precursor's half-cycle of atomic layer deposition. These molecules and this surface are one of many combinations that were calculated for comparison, and need not be a working process.", "equation": "Si–H* + B(OiPr)₃ → Si–B(OiPr)₂* + iPrOH", "notation": "A star marks what is bound to the surface. OiPr is isopropoxo.", "surface": "Si(100)-(2×1), with one H on each dimer atom", "molecules": ["B(OiPr)₃, triisopropoxyborane", "iPrOH, isopropanol"], "series": [{"series": "on several surfaces: B(OiPr)₃ binds at X–H and loses OiPr as iPrOH", "what_changes": "the surface", "here": "Si(100)-(2×1), with one H on each dimer atom"}, {"series": "on Si(100)-(2×1), with one H on each dimer atom: M(OiPr)₃ binds at Si–H and loses OiPr as iPrOH", "what_changes": "the central atom M", "here": "B"}, {"series": "on Si(100)-(2×1), with one H on each dimer atom: BL₃ binds at Si–H and loses L as HL", "what_changes": "the ligand L", "here": "OiPr"}], "method": {"slab": "The slab was cut from the bulk crystal, with 7 atomic layers and an H-capped back. The lowest 2 layers and their H are held. The cell has r²SCAN+rVV10's own lattice constants. This is the flat monohydride, whereas a wafer that was last cleaned in HF is rougher and richer in H. For this record DFT relaxed all but the 32 held atoms of the slab's 80 (Si₅₆H₂₄), in a periodic cell of 10.87 by 10.87 Å at 90° (1.18 nm²) that is 27.5 Å high. Any DFT that went into making the slab beforehand, as for its lattice constants, was done in our DFT code, another plane-wave PAW code.", "dft": "Plane-wave PAW DFT in VASP 6.6.1, with a cutoff of 500 eV, a 2×2 mesh of k-points shifted from Γ by 0.5 and 0.5 of a step, Gaussian smearing of 0.01 eV and a dipole correction. Each gas is one molecule in a box, at the same cutoff. The PAW datasets are VASP's B_GW, C_GW_new, H_GW, O_GW_new and Si, whose projectors are applied in real space on slabs. Structures were converged on r²SCAN+rVV10's own forces, to 0.03 eV/Å unless a doubt says otherwise, by our optimiser, in which a learned potential only chooses the next point. Each energy is then a single point from a fresh start, with its total moment held at a whole number. Where a closed shell on a slab had orbitals that polarise easily, or a narrow gap, a start with opposed moments was tried too, and a triplet if that won, if the gap was narrow or, in r²SCAN+rVV10, if one atom had filled and empty levels close together. A molecule with a small gap was tried at other total moments. Other methods began from r²SCAN+rVV10's moments, and on a slab kept an open shell's total. The lowest state is given, and that search can miss a lower one. The values in HSE06-D3(BJ), rev-vdW-DF2 and RPBE are such single points on r²SCAN+rVV10's structures, and not those methods' own minima or saddles. RPBE has no dispersion term, so can put a state that dispersion binds, as it does a large adsorbed molecule, far too high. Short launches in RPBE start each run, seed its spins, and print the charges of r²SCAN+rVV10's orbitals, which they then hold still. Their energies and forces, of which VASP can warn, aren't used.", "search": "Paths were searched with the potential PET-MAD (PET-MAD-S 1.6, learned from r²SCAN without spin), with D3(BJ) added. From 2 choices of reacting atoms it relaxed 283 poses with the bonds half made, tried to climb from 33 of them to saddles, and drove the bonds from 20 other starts, and found 41 paths, repeats included. A second learned potential made 172 further searches for saddles and relaxed 200 poses of the adsorbed gas. The path that is given began as the second potential's proposal. 8 of the lowest paths were then tried in DFT. The record gives one that runs downhill from the gas if there is one, and otherwise the lowest, preferring those without side reactions. Each saddle has a negative curvature in DFT, and was followed down on both sides. A lower path, or another reaction altogether, may exist. Any barrier between the gas and the path's start wasn't searched for in DFT.", "clusters": "A value “on a cluster” is the slab's in HSE06-D3(BJ), plus the named method's less HSE06-D3(BJ)'s on C9H31BO3Si4, which is cut from each structure around the reacting atoms, with H on its 8 cut bonds. A gas is its own cluster. Those runs are PySCF's, all-electron and scalar-relativistic (X2C), with density fitting and no counterpoise correction. The functionals are in x2c-TZVPPall with added diffuse functions, and the VV10 and rVV10 terms are evaluated on densities that were converged without them. Whatever the cluster leaves out, such as most of a molecule's binding by dispersion, stays the hybrid's. As a test of the cut, the change from r²SCAN+rVV10 to HSE06-D3(BJ) in the barrier differs by 0.03 eV between cluster and slab, or 2% of that value. In six other cases, ωB97M-V's values on a cluster lay a mean 0.07 eV (6%) from its values on the whole slab in our DFT code, mostly binding more, and 0.19 eV (25%) for one adsorption.", "zero_point_terms": "They are harmonic, from the vibrations of 12 atoms at and around the reacting bonds, with all the others held. Each is for r²SCAN+rVV10's own states, and needn't suit a method whose value is between others. None is given for a value whose free molecule isn't wholly among those atoms. DFT's are from central differences of 0.03 Å, which soften the turning of an X–H, so that a free H₂'s or HF's reads up to about 200i cm⁻¹. "}, "known_errors": ["This sort of step hasn't been checked against measurements. Where 17 of our saddles' energies from the gas were set against experiments, mostly for small molecules on silicon and metals, r²SCAN+rVV10 was off by 0.38 eV on average (70% of their mean size), and too low in 16. On the same structures the error was 0.30 eV (55%) in rev-vdW-DF2, 0.28 eV (51%) in RPBE. These checks, and any counts of repeated searches, are from calculations in our DFT code, another code. On our DFT code's structures for 81 cases, VASP's barriers and energies differed from that code's by a mean 0.016 eV in r²SCAN+rVV10 (1.4% of their mean size), by 0.009 eV or less in HSE06-D3(BJ) and RPBE (under 1%), and by 0.031 eV in rev-vdW-DF2 (3%). In the 38 quickest of 64 cases that were repeated whole, r²SCAN+rVV10's values differed by a median 0.013 eV (1%). But three of those searches ended with another path or site, and had values up to fourfold, or 1.5 eV, apart.", "In 97 random steps of this kind, searched with one potential, a second search with twice the tries found a path more than 0.1 eV lower, or one with no barrier, in 16, where barriers averaged 0.9 eV. Three slower ones hadn't ended, and neither search can find a mechanism that wasn't among its routes.", "In our DFT code, a finer k-mesh moved barriers and reaction energies by under 0.01 eV on average (under 1%), and by 0.17 eV at most.", "Energies are electronic ones, extrapolated to no smearing, with no zero-point, thermal or entropy terms and no spin–orbit coupling. They hold for this slab and coverage, and the slab's size wasn't varied for this case."], "reacting_bonds": {"site_and_mechanism": "at a SiH bonded to three Si, with that group's own hydrogen", "bonds_to_form": ["H79–O85", "B81–Si55"], "bonds_to_break": ["Si55–H79"], "bonds_free_to_break_or_stay": ["B81–O85"]}, "outcome": "One saddle was found on the path.", "values": [{"quantity": "barrier", "definition": "The energy of the saddle less that of the adsorbed complex. The path itself starts 0.05 eV above the latter, and no barrier between those two was calculated.", "eV": {"r²SCAN+rVV10": 2.07, "HSE06-D3(BJ)": 2.01, "rev-vdW-DF2": 1.98, "RPBE": 2.25, "ωB97M-V on a cluster": 2.19}, "agreement": "The slab's 3 methods with dispersion span 0.09 eV, or 4% of r²SCAN+rVV10's value.", "zero_point_term_to_add_eV": {"r²SCAN+rVV10": 0.01}}, {"quantity": "saddle's energy from the gas", "definition": "The energy of the saddle less that of the reactants apart. It's negative where the saddle lies below the gas's level.", "eV": {"r²SCAN+rVV10": 1.49, "HSE06-D3(BJ)": 1.31, "rev-vdW-DF2": 1.37, "RPBE": 2.68, "ωB97M-V on a cluster": 1.52}, "agreement": "The slab's 3 methods with dispersion agree on the sign, and span 0.18 eV, or 12% of r²SCAN+rVV10's value. RPBE, without dispersion, has the same sign as r²SCAN+rVV10."}, {"quantity": "reverse barrier", "definition": "The energy of the saddle less that of the path's end.", "eV": {"r²SCAN+rVV10": 0.68, "HSE06-D3(BJ)": 0.68, "rev-vdW-DF2": 0.66, "RPBE": 0.69, "ωB97M-V on a cluster": 0.74}, "agreement": "The slab's 3 methods with dispersion span 0.02 eV, or 3% of r²SCAN+rVV10's value.", "zero_point_term_to_add_eV": {"r²SCAN+rVV10": -0.04}}, {"quantity": "largest rise", "definition": "Each method's own largest rise from one state to a later one, between the reactants and the products, among the states that it calculated. In r²SCAN+rVV10 it's from the adsorbed complex to the saddle.", "eV": {"r²SCAN+rVV10": 2.07, "HSE06-D3(BJ)": 2.01, "rev-vdW-DF2": 1.98, "RPBE": 2.68, "ωB97M-V on a cluster": 2.19}, "agreement": "The slab's 3 methods with dispersion span 0.09 eV, or 4% of r²SCAN+rVV10's value.", "zero_point_term_to_add_eV": {"r²SCAN+rVV10": 0.01}}, {"quantity": "adsorption energy", "definition": "The energy of the adsorbed complex less that of the reactants apart. It's negative where the gas binds, before it reacts. Only places near the reacting sites were searched.", "eV": {"r²SCAN+rVV10": -0.58, "HSE06-D3(BJ)": -0.69, "rev-vdW-DF2": -0.61, "RPBE": 0.43, "ωB97M-V on a cluster": -0.68}, "agreement": "The slab's 3 methods with dispersion agree on the sign, and span 0.11 eV, or 19% of r²SCAN+rVV10's value. RPBE, without dispersion, has the opposite sign to r²SCAN+rVV10."}, {"quantity": "reaction energy", "definition": "The energy of the products apart less that of the reactants apart. It's negative where the step releases energy. The surface after was relaxed from this path's end, and may not be in its lowest form.", "eV": {"r²SCAN+rVV10": 1.06, "HSE06-D3(BJ)": 0.87, "rev-vdW-DF2": 0.94, "RPBE": 1.44, "ωB97M-V on a cluster": 1.04}, "agreement": "The slab's 3 methods with dispersion agree on the sign, and span 0.19 eV, or 18% of r²SCAN+rVV10's value. RPBE, without dispersion, has the same sign as r²SCAN+rVV10."}, {"quantity": "reaction energy to the lowest product found", "definition": "The same equation's energy, to the lowest product of a separate search over sites and conformers, which a learned potential proposed and DFT relaxed. No path to that product was calculated. This case's series take this value. Its route or site, before it relaxed: at a SiH bonded to three Si, with that group's own hydrogen. In it Si55 is bonded to B81, Si42, Si47 and Si54; B81 is bonded to O107, O96 and Si55.", "eV": {"r²SCAN+rVV10": 1.0, "HSE06-D3(BJ)": 0.81, "rev-vdW-DF2": 0.88, "RPBE": 1.39}, "agreement": "The slab's 3 methods with dispersion agree on the sign, and span 0.19 eV, or 19% of r²SCAN+rVV10's value. RPBE, without dispersion, has the same sign as r²SCAN+rVV10."}, {"quantity": "reaction energy before anything leaves", "definition": "The energy of the path's end less that of the reactants apart.", "eV": {"r²SCAN+rVV10": 0.81, "HSE06-D3(BJ)": 0.64, "rev-vdW-DF2": 0.71, "RPBE": 1.99, "ωB97M-V on a cluster": 0.78}, "agreement": "The slab's 3 methods with dispersion agree on the sign, and span 0.17 eV, or 21% of r²SCAN+rVV10's value. RPBE, without dispersion, has the same sign as r²SCAN+rVV10."}, {"quantity": "desorption energy of what leaves", "definition": "The energy of the products apart less that of the path's end. It includes the surface's relaxation afterwards, and no barrier to it was searched for.", "eV": {"r²SCAN+rVV10": 0.25, "HSE06-D3(BJ)": 0.24, "rev-vdW-DF2": 0.23, "RPBE": -0.55, "ωB97M-V on a cluster": 0.26}, "agreement": "The slab's 3 methods with dispersion agree on the sign, and span 0.02 eV, or 8% of r²SCAN+rVV10's value. RPBE, without dispersion, has the opposite sign to r²SCAN+rVV10."}], "rate_constants": {"about": "log₁₀ of rates in s⁻¹ over one saddle at one site, by harmonic transition-state theory. Each takes its method's energies, and r²SCAN+rVV10's quantum vibrations of the atoms that the zero-point terms cover, with those under 50 cm⁻¹ raised to that. The spread is that of the methods with dispersion. It isn't the whole error, since tunnelling, other paths, anharmonic motion and the other atoms' entropy are left out. None is given where a barrier is too low for the theory, or from a molecule that the method binds by under 3kT. They haven't been checked against measurements, and aren't rates of growth or etching.", "tables": [{"of": "From the adsorbed complex over the saddle. The molecule can desorb instead, so this doesn't rank gases by how readily they react.", "rates": [{"celsius": 100, "log10_per_second": {"r²SCAN+rVV10": -15.4, "HSE06-D3(BJ)": -14.5, "rev-vdW-DF2": -14.1, "RPBE": null, "ωB97M-V on a cluster": -17.1}, "spread_in_decades": 3.0}, {"celsius": 200, "log10_per_second": {"r²SCAN+rVV10": -9.4, "HSE06-D3(BJ)": -8.7, "rev-vdW-DF2": -8.4, "RPBE": null, "ωB97M-V on a cluster": -10.7}, "spread_in_decades": 2.3}, {"celsius": 300, "log10_per_second": {"r²SCAN+rVV10": -5.5, "HSE06-D3(BJ)": -4.9, "rev-vdW-DF2": -4.7, "RPBE": null, "ωB97M-V on a cluster": -6.6}, "spread_in_decades": 1.9}, {"celsius": 400, "log10_per_second": {"r²SCAN+rVV10": -2.8, "HSE06-D3(BJ)": -2.3, "rev-vdW-DF2": -2.0, "RPBE": null, "ωB97M-V on a cluster": -3.7}, "spread_in_decades": 1.7}]}, {"of": "Backwards from the path's end over the saddle. The molecule can desorb instead, so this doesn't rank gases by how readily they react.", "rates": [{"celsius": 100, "log10_per_second": {"r²SCAN+rVV10": 3.6, "HSE06-D3(BJ)": 3.8, "rev-vdW-DF2": 4.0, "RPBE": null, "ωB97M-V on a cluster": 2.9}, "spread_in_decades": 1.1}, {"celsius": 200, "log10_per_second": {"r²SCAN+rVV10": 5.5, "HSE06-D3(BJ)": 5.6, "rev-vdW-DF2": 5.7, "RPBE": null, "ωB97M-V on a cluster": 4.9}, "spread_in_decades": 0.8}, {"celsius": 300, "log10_per_second": {"r²SCAN+rVV10": 6.7, "HSE06-D3(BJ)": 6.7, "rev-vdW-DF2": 6.9, "RPBE": null, "ωB97M-V on a cluster": 6.2}, "spread_in_decades": 0.7}, {"celsius": 400, "log10_per_second": {"r²SCAN+rVV10": 7.5, "HSE06-D3(BJ)": 7.6, "rev-vdW-DF2": 7.7, "RPBE": null, "ωB97M-V on a cluster": 7.1}, "spread_in_decades": 0.6}]}]}, "notes": ["HSE06-D3(BJ)'s exact exchange is on VASP's coarser grid (PRECFOCK = Fast). "], "states": {"about": "All of these are r²SCAN+rVV10's, unless a key names another method. An atom's number is its place in the cell, and a bonded neighbour is any atom within about 1.3 times the sum of the covalent radii, which at a saddle can be a mere contact. Energies count from the surface before the step, with any arriving gas far away. An imaginary wavenumber is from DFT's curvature along a direction that the optimiser's model gave, so its size is roughly a lower limit. Stiff vibrations are the harmonic ones above 1300 cm⁻¹, of the atoms around the reacting bonds alone. A slab's gap and edges are those of the whole thin slab at its k-points, surface states and underside included, so they aren't the material's own. Those points omit Γ, so they can overstate even the slab's gap, and serve only to compare states. Where a molecule has no bound empty level, its LUMO is a state of its box. The dipole is the whole cell's, and is positive where its positive end is on top. Bader's charges are left out where their basins were doubtful, and on a slab with covalent bonds between like atoms, where their signs can mislead. Hirshfeld's are on another scale, and are usually several times smaller. ", "in_order": [{"state": "the surface before the step", "is": "a minimum", "lengths_Å": {"Si55–H79": 1.49}, "stiff_vibrations_per_cm": [2153, 2159], "bonded_neighbours_Å": {"Si55": "H79 1.49, Si47 2.35, Si42 2.36, Si54 2.41", "H79": "Si55 1.49"}, "hirshfeld_charges_e": {"Si55": 0.07, "H79": -0.07}, "gap_eV": {"r²SCAN+rVV10": 1.69, "HSE06-D3(BJ)": 2.12}, "band_edges_from_the_vacuum_eV": {"r²SCAN+rVV10": {"highest_filled": -5.25, "lowest_empty": -3.56}, "HSE06-D3(BJ)": {"highest_filled": -5.5, "lowest_empty": -3.38}}, "dipole_e_Å": 0.04}, {"state": "the arriving gas", "is": "a molecule of BC₉H₂₁O₃", "lengths_Å": {"B81–O85": 1.37}, "stiff_vibrations_per_cm": [1309, 1343, 1378, 1394, 3018], "bonded_neighbours_Å": {"B81": "O85 1.37, O107 1.37, O96 1.37", "O85": "B81 1.37, C83 1.44"}, "hirshfeld_charges_e": {"B81": 0.28, "O85": -0.18}, "homo_lumo_gap_eV": {"r²SCAN+rVV10": 6.5, "HSE06-D3(BJ)": 7.02}}, {"state": "the adsorbed complex", "is": "a minimum off the path, the lowest that was found with the gas whole, which may lie at another site", "energy_eV": -0.58, "lengths_Å": {"B81–O85": 1.37, "B81–H79": 2.76, "H88–H80": 2.31}, "stiff_vibrations_per_cm": [1301, 1333, 1366, 1390, 2154, 2202, 2996], "bonded_neighbours_Å": {"H79": "Si55 1.49", "H80": "Si56 1.49", "B81": "O85 1.37, O107 1.37, O96 1.37", "O85": "B81 1.37, C83 1.44", "H88": "C82 1.09"}, "hirshfeld_charges_e": {"H79": -0.06, "H80": -0.06, "B81": 0.28, "O85": -0.18, "H88": 0.03}, "gap_eV": {"r²SCAN+rVV10": 1.69, "HSE06-D3(BJ)": 2.12}, "dipole_e_Å": 0.15}, {"state": "the path's start", "is": "a minimum", "energy_eV": -0.52, "lengths_Å": {"H79–O85": 2.54, "B81–Si55": 4.08, "Si55–H79": 1.49, "B81–O85": 1.37}}, {"state": "the saddle", "is": "a saddle", "energy_eV": 1.49, "lengths_Å": {"H79–O85": 1.01, "B81–Si55": 2.85, "Si55–H79": 2.27, "B81–O85": 1.53}, "angles_deg": {"Si55–H79–O85": 134, "B81–O85–H79": 99, "H79–Si55–B81": 43, "O85–B81–Si55": 83}, "stiff_vibrations_per_cm": [1318, 1350, 1417, 2148, 2877, 3088], "bonded_neighbours_Å": {"Si55": "Si42 2.38, Si47 2.40, Si54 2.42", "H79": "O85 1.01", "B81": "O107 1.35, O96 1.35, O85 1.53", "O85": "H79 1.01, C83 1.50, B81 1.53"}, "hirshfeld_charges_e": {"Si55": -0.08, "H79": 0.12, "B81": 0.26, "O85": -0.06}, "gap_eV": {"r²SCAN+rVV10": 1.68, "HSE06-D3(BJ)": 2.11}, "dipole_e_Å": 0.94}, {"state": "the path's end", "is": "a minimum", "energy_eV": 0.81, "lengths_Å": {"H79–O85": 0.97, "B81–Si55": 2.07, "Si55–H79": 3.67, "B81–O85": 3.33}, "stiff_vibrations_per_cm": [1330, 1339, 1386, 2148, 3015, 3701], "bonded_neighbours_Å": {"Si55": "B81 2.07, Si47 2.37, Si42 2.38, Si54 2.42", "H79": "O85 0.97", "B81": "O107 1.35, O96 1.37, Si55 2.07", "O85": "H79 0.97, C83 1.44"}, "hirshfeld_charges_e": {"Si55": 0.04, "H79": 0.12, "B81": 0.17, "O85": -0.2}, "gap_eV": {"r²SCAN+rVV10": 1.7, "HSE06-D3(BJ)": 2.13}, "dipole_e_Å": 0.42}, {"state": "the surface after the step", "is": "a minimum", "lengths_Å": {"B81–Si55": 2.06}, "stiff_vibrations_per_cm": [1347, 2143], "bonded_neighbours_Å": {"Si55": "B81 2.06, Si42 2.37, Si47 2.37, Si54 2.42", "B81": "O107 1.35, O96 1.36, Si55 2.06"}, "hirshfeld_charges_e": {"Si55": 0.03, "B81": 0.16}, "gap_eV": {"r²SCAN+rVV10": 1.7, "HSE06-D3(BJ)": 2.13}, "band_edges_from_the_vacuum_eV": {"r²SCAN+rVV10": {"highest_filled": -4.7, "lowest_empty": -3.0}, "HSE06-D3(BJ)": {"highest_filled": -4.95, "lowest_empty": -2.82}}, "dipole_e_Å": 0.4}, {"state": "the leaving gas", "is": "a molecule of C₃H₈O", "lengths_Å": {"H79–O85": 0.96}, "stiff_vibrations_per_cm": [1330, 1382, 2950, 3781], "bonded_neighbours_Å": {"H79": "O85 0.96", "O85": "H79 0.96, C83 1.43"}, "hirshfeld_charges_e": {"H79": 0.15, "O85": -0.23}, "homo_lumo_gap_eV": {"r²SCAN+rVV10": 6.28, "HSE06-D3(BJ)": 6.89}}]}, "structures": {"about": "Positions in Å of the reacting groups and the atoms that hold them, with the vacuum along +z. The slab is periodic in its plane, so two bonded atoms may be printed a cell apart. The minima and saddles are r²SCAN+rVV10's.", "the path's start": "Si42 6.87 9.44 13.71; Si47 9.59 12.15 13.73; Si54 10.36 8.65 14.94; Si55 8.66 10.35 14.94; H79 8.26 10.70 16.33; B81 9.24 10.08 18.96; C82 9.74 13.02 19.97; C83 9.32 12.49 18.62; C84 8.42 13.46 17.88; O85 8.58 11.27 18.79; H86 8.87 13.22 20.59; H87 10.30 13.96 19.86; H88 10.38 12.30 20.48; H89 10.21 12.27 18.01; H90 8.92 14.42 17.74; H91 8.14 13.07 16.89; H92 7.50 13.63 18.44; C93 11.29 8.56 20.74; C94 11.30 8.81 19.24; C95 12.70 8.95 18.68; O96 10.60 10.04 18.96; H97 10.27 8.49 21.12; H98 11.81 7.63 20.97; H99 11.81 9.38 21.26; H100 10.77 8.00 18.74; H101 13.27 8.04 18.88; H102 12.67 9.12 17.61; H103 13.21 9.79 19.15; C104 6.67 7.47 18.97; C105 7.09 8.91 19.13; C106 6.55 9.52 20.42; O107 8.53 8.93 19.14; H108 7.01 6.88 19.83; H109 5.59 7.38 18.90; H110 7.12 7.04 18.07; H111 6.74 9.51 18.28; H112 6.91 8.95 21.28; H113 6.87 10.56 20.52; H114 5.46 9.49 20.42", "the saddle": "Si42 6.92 9.49 13.75; Si47 9.55 12.08 13.77; Si54 10.32 8.69 14.93; Si55 8.61 10.38 15.17; H79 8.41 12.05 16.69; B81 8.71 10.63 18.01; C82 8.66 13.13 19.85; C83 9.06 13.19 18.40; C84 8.65 14.45 17.69; O85 8.33 12.07 17.70; H86 7.59 13.32 19.97; H87 9.22 13.89 20.40; H88 8.90 12.16 20.29; H89 10.12 12.97 18.26; H90 9.19 15.30 18.13; H91 8.90 14.41 16.63; H92 7.58 14.63 17.79; C93 10.26 9.39 20.43; C94 10.57 9.34 18.94; C95 12.06 9.33 18.66; O96 10.03 10.52 18.30; H97 9.19 9.41 20.61; H98 10.68 8.51 20.92; H99 10.72 10.28 20.88; H100 10.09 8.47 18.49; H101 12.51 8.44 19.11; H102 12.25 9.31 17.59; H103 12.53 10.22 19.09; C104 5.82 8.52 18.81; C105 6.35 9.83 18.27; C106 5.68 11.02 18.92; O107 7.78 9.81 18.53; H108 5.94 8.49 19.89; H109 4.76 8.42 18.57; H110 6.35 7.68 18.37; H111 6.23 9.88 17.18; H112 5.88 11.04 20.00; H113 5.99 11.97 18.49; H114 4.59 10.94 18.78", "the path's end": "Si42 6.89 9.47 13.78; Si47 9.59 12.12 13.76; Si54 10.36 8.64 14.92; Si55 8.68 10.37 15.07; H79 8.95 13.80 16.33; B81 8.79 10.61 17.12; C82 8.20 14.21 19.42; C83 9.14 14.20 18.23; C84 9.88 15.53 18.10; O85 8.34 13.90 17.08; H86 7.43 14.98 19.28; H87 8.74 14.42 20.34; H88 7.70 13.24 19.52; H89 9.88 13.40 18.35; H90 10.57 15.65 18.93; H91 10.45 15.57 17.17; H92 9.18 16.37 18.10; C93 10.27 11.26 19.92; C94 10.54 10.27 18.81; C95 12.01 9.95 18.68; O96 10.09 10.77 17.51; H97 9.21 11.52 19.96; H98 10.56 10.82 20.88; H99 10.86 12.17 19.78; H100 9.97 9.35 19.00; H101 12.38 9.50 19.60; H102 12.20 9.26 17.85; H103 12.58 10.87 18.49; C104 5.98 9.05 18.67; C105 6.44 10.25 17.86; C106 5.74 11.53 18.26; O107 7.85 10.40 18.07; H108 6.18 9.24 19.73; H109 4.91 8.89 18.53; H110 6.52 8.15 18.37; H111 6.27 10.06 16.79; H112 5.84 11.68 19.34; H113 6.18 12.38 17.75; H114 4.68 11.47 18.02"}, "run_times": ["search for the step's paths with the learned potential PET-MAD and D3(BJ) (114 atoms): 5,816 s on 16 vCPUs (AMD EPYC).", "first guesses at the step's saddles with the learned potential PET-MAD and D3(BJ) (114 atoms): 322 s on 16 vCPUs (Intel Xeon).", "searches for saddles and their ends with a learned potential, and not DFT, 3 runs (114 atoms): 35 to 114 s each on one shared H100.", "relaxations with a learned potential, and not DFT, 2 runs (102 to 114 atoms): 28 to 35 s each on one shared H100.", "checks of the proposed structures with the learned potential PET-MAD and D3(BJ), 2 runs (114 atoms): 76 to 216 s each on 8 vCPUs (AMD EPYC).", "search for the lowest product with the learned potential PET-MAD and D3(BJ) (114 atoms): 494 s on 16 vCPUs (Intel Xeon).", "single points of a molecule or a capped cluster in HSE06-D3(BJ), ωB97M-V, r²SCAN+rVV10, in a triple-zeta basis, in PySCF, 2 runs (12 to 14 atoms): 54 to 63 s each on 8 vCPUs (AMD EPYC).", "single points of a molecule or a capped cluster in HSE06-D3(BJ), ωB97M-V, r²SCAN+rVV10, in a triple-zeta basis, in PySCF, 5 runs (34 to 48 atoms): 275 to 925 s each on 16 vCPUs (Intel Xeon)."]}